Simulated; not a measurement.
{"formula": "Ti3Ta3Sn2", "space_group": "Pmm2", "property": "a calculation that gave no result", "of": {"calculation": "magnetocrystalline anisotropy", "settings": {"functional": "r2SCAN", "self-consistent": false}}, "method": {"name": "magnetocrystalline anisotropy, for the crystal as relaxed in r²SCAN", "program": "dft"}, "notes": ["The remaining notes are on the crystal's structure and ground state.", "r²SCAN can give a metal moments that are too large, or that the real one lacks, and can choose the wrong order."], "caution": "The crystal's structure or ground state is in some doubt; see the notes after the results.", "structure": {"cell": {"a": 5.258, "b": 5.292, "c": 5.275}, "sites": [["Ti", "1a", 0, 0, 0], ["Ti", "2f", 0.2514, 0.5, 0.259], ["Ta", "1a", 0, 0, 0.5065], ["Ta", "2h", 0.5, 0.2473, 0.7398], ["Sn", "1b", 0, 0.5, 0.7564], ["Sn", "1c", 0.5, 0, 0.2415]], "relaxed_in": "r²SCAN", "starting_structure": "a calculated one from the Open Quantum Materials Database"}, "ground_state": {"method": "r²SCAN", "program": "dft", "energy_above_hull_meV_per_atom": 72, "magnetic_order": "ferromagnetic"}, "notes_on_the_results": {"notes": ["The anisotropy is not settled, since the spins' response to spin–orbit coupling could not be solved.", "The remaining notes are on the crystal's structure and ground state.", "Another structure of this formula, one built by analogy with a form of Ti₃Nb₃Sn₂, in space group R32, lies 7 meV per atom below the crystal."]}, "run_times": {"this_calculation": ["r²SCAN single point with force-theorem magnetic anisotropy, stopped by an error (8 atoms, 250 k-points, spin-polarised): 67 s on 16 vCPUs (Intel Xeon)."]}}